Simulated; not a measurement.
{"material": "amorphous Ti₀.₇Ta₀.₃O₁.₅₆N₀.₃₉ on GaSb", "family": "amorphous insulators on silicon, germanium and other cubic channels", "design": {"channel": "GaSb", "host": "Ti", "guest": "Ta", "share": 0.3, "nitrogen": 0.2}, "what": "one periodic stack of amorphous Ti₀.₇Ta₀.₃O₁.₅₆N₀.₃₉ and GaSb(001), with two interfaces", "formula": "Ga48Ta16Ti37N22O93Sb40", "method": "A stack is periodic, with two abrupt interfaces on GaSb(001), and has no native oxide, interlayer, hydrogen or fixed charge. Both of the channel's faces end in Ga. The insulator has just enough extra anions to take the electrons of the faces' cut bonds. The insulator was melted and quenched between the faces by the learned potential PET-MAD, with every mass set to 25 u, under restraints that keep the channel whole, its back bonds free of anions, the anions apart and the film unpolarised. Then r²SCAN relaxed it for up to about eight steps at one k-point, with the channel's inner planes held, and lined up the two sides by the potentials at their atoms. The insulator's edges are medians over 6 cells of the glass alone, which PET-MAD quenched and r²SCAN relaxed. They are from PBE0 with 1/ε∞ of exact exchange, in one snapshot of PET-MAD's zero-point and 300 K vibrations. The channel's edges are HSE06's at r²SCAN's lattice, with the valence edge raised as spin–orbit coupling raises r²SCAN's. The code is our DFT code, but for the channel's lattice and spin–orbit shift and the glass's ε∞, which are VASP's.", "check_against_measurements": {"summary": "This method failed its check, against internal photoemission from one group on 12 channels and photoemission from seven groups on silicon. Between channels, a change in the insulator's conduction edge over the channel's valence edge was 0.68 eV off (root mean square), where 0.5 was allowed and predicting no change gives 0.70. A change of insulator was 0.69 eV off for electrons, against 0.64, and 0.87 for holes, against 0.92. Without silica, both were about twice as far off as predicting no change. Against internal photoemission, the conduction edges of insulators other than silica lay 0.5 eV too low on silicon, on average, and 0.5 eV too high on germanium. Barriers for holes were 0.7 eV too high on average, and Al₂O₃'s and HfO₂'s on silicon 0.9 to 2.3 eV too high. Nine of the alloy channels weren't compared, SiGe among them. The channel's gap, which the barrier for electrons subtracts, is unchecked, as are the density, the permittivity and the bonds.", "properties": {}}, "caveats": ["The potential feels no long-range field, and it sets where the ions near the interface end up, and so the interface's dipole. Melting eight pairs again in r²SCAN moved their mean barriers by up to 0.7 eV, and the standard errors leave that out.", "A stack has a gap if r²SCAN gives it over 0.3 eV at its one k-point. The others are averaged in, and the mean is unsound if they are the majority.", "By our own rule, a cell is partly crystallised if its cations' strongest Bragg peak is over half a perfect crystal's. Glassy ones have 0.15 to 0.4 of it, and some lie between.", "The hybrid's gaps of these glasses can miss those of real films by about 2 eV either way. Silica's is 9.9 eV against a measured 8.9 (Afanas'ev and Stesmans, 2000)."], "this_stack": {"electron_barrier_ev": 0.573, "hole_barrier_ev": 2.677, "r2scan_gap_at_one_k_point_ev": 0.668}, "mean_of_all_stacks": {"electron_barrier_ev": 0.608, "hole_barrier_ev": 2.64, "percent_with_a_gap": 100.0}, "partly_crystallised": false, "strongest_bragg_peak_of_the_cations": 0.207, "mean_atom_of_the_channel_faces": {"bonds_to_insulator_anions": 2.0, "bonds_to_insulator_cations": 0.25, "bonds_along_the_face": 0.0, "share_with_under_four_bonds": 0.062}, "largest_force_left_ev_angstrom": 0.053, "quench_ps": 14.1, "structure_from_learned_potential": {"lattice_angstrom": [[12.272, 0.0, 0.0], [0.0, 12.272, 0.0], [0.0, 0.0, 32.867]], "sites_fractional": [["Ga", 0.9595, 0.9774, 0.4762], ["Ga", 0.2672, 0.2745, 0.4669], ["Ga", 0.9664, 0.457, 0.4645], ["Ga", 0.268, 0.7854, 0.4698], ["Ga", 0.4656, 0.9746, 0.4644], ["Ga", 0.7482, 0.276, 0.4726], ["Ga", 0.4705, 0.486, 0.4576], ["Ga", 0.7659, 0.7671, 0.4638], ["Sb", 0.1182, 0.3643, 0.4169], ["Sb", 0.3671, 0.1259, 0.4204], ["Sb", 0.1138, 0.8825, 0.4258], ["Sb", 0.3577, 0.6328, 0.419], ["Sb", 0.6242, 0.3788, 0.4186], ["Sb", 0.864, 0.1269, 0.4269], ["Sb", 0.6181, 0.873, 0.4203], ["Sb", 0.8741, 0.6183, 0.4216], ["Ga", 0.9919, 0.2385, 0.3739], ["Ga", 0.2418, 0.9982, 0.3753], ["Ga", 0.0026, 0.7499, 0.3761], ["Ga", 0.2428, 0.4975, 0.3731], ["Ga", 0.498, 0.2469, 0.3741], ["Ga", 0.7468, 0.0006, 0.3757], ["Ga", 0.4968, 0.7458, 0.3738], ["Ga", 0.7494, 0.5016, 0.3728], ["Sb", 0.125, 0.125, 0.3267], ["Sb", 0.375, 0.375, 0.3267], ["Sb", 0.125, 0.625, 0.3267], ["Sb", 0.375, 0.875, 0.3267], ["Sb", 0.625, 0.125, 0.3267], ["Sb", 0.875, 0.375, 0.3267], ["Sb", 0.625, 0.625, 0.3267], ["Sb", 0.875, 0.875, 0.3267], ["Ga", 0.0, 0.0, 0.28], ["Ga", 0.25, 0.25, 0.28], ["Ga", 0.0, 0.5, 0.28], ["Ga", 0.25, 0.75, 0.28], ["Ga", 0.5, 0.0, 0.28], ["Ga", 0.75, 0.25, 0.28], ["Ga", 0.5, 0.5, 0.28], ["Ga", 0.75, 0.75, 0.28], ["Sb", 0.125, 0.375, 0.2334], ["Sb", 0.375, 0.125, 0.2334], ["Sb", 0.125, 0.875, 0.2334], ["Sb", 0.375, 0.625, 0.2334], ["Sb", 0.625, 0.375, 0.2334], ["Sb", 0.875, 0.125, 0.2334], ["Sb", 0.625, 0.875, 0.2334], ["Sb", 0.875, 0.625, 0.2334], ["Ga", 0.0, 0.25, 0.1867], ["Ga", 0.25, 0.0, 0.1867], ["Ga", 0.0, 0.75, 0.1867], ["Ga", 0.25, 0.5, 0.1867], ["Ga", 0.5, 0.25, 0.1867], ["Ga", 0.75, 0.0, 0.1867], ["Ga", 0.5, 0.75, 0.1867], ["Ga", 0.75, 0.5, 0.1867], ["Sb", 0.125, 0.125, 0.14], ["Sb", 0.375, 0.375, 0.14], ["Sb", 0.125, 0.625, 0.14], ["Sb", 0.375, 0.875, 0.14], ["Sb", 0.625, 0.125, 0.14], ["Sb", 0.875, 0.375, 0.14], ["Sb", 0.625, 0.625, 0.14], ["Sb", 0.875, 0.875, 0.14], ["Ga", 0.0019, 0.0016, 0.0922], ["Ga", 0.2472, 0.2493, 0.0925], ["Ga", 0.9913, 0.5114, 0.0917], ["Ga", 0.243, 0.7576, 0.0913], ["Ga", 0.4912, 0.0089, 0.0923], ["Ga", 0.7423, 0.2571, 0.093], ["Ga", 0.4964, 0.5051, 0.0945], ["Ga", 0.753, 0.7463, 0.0936], ["Sb", 0.1275, 0.3847, 0.0486], ["Sb", 0.3629, 0.125, 0.0422], ["Sb", 0.1321, 0.8927, 0.0412], ["Sb", 0.3693, 0.6266, 0.0456], ["Sb", 0.6201, 0.3895, 0.0473], ["Sb", 0.8748, 0.1325, 0.0488], ["Sb", 0.6316, 0.8873, 0.0495], ["Sb", 0.8862, 0.6512, 0.0437], ["Ga", 0.9722, 0.2879, 0.0068], ["Ga", 0.2287, 0.0284, 0.9835], ["Ga", 0.0126, 0.8034, 0.9841], ["Ga", 0.2747, 0.4758, 0.9988], ["Ga", 0.4745, 0.2769, 0.0049], ["Ga", 0.7765, 0.9897, 0.002], ["Ga", 0.5227, 0.7397, 0.0111], ["Ga", 0.7672, 0.5073, 0.0046], ["Ti", 0.2062, 0.4539, 0.6977], ["O", 0.1487, 0.2333, 0.675], ["Ti", 0.2908, 0.3421, 0.9261], ["O", 0.9289, 0.0305, 0.8038], ["O", 0.6812, 0.4302, 0.8484], ["O", 0.7957, 0.2654, 0.809], ["O", 0.5179, 0.3893, 0.5761], ["O", 0.5801, 0.007, 0.8158], ["Ti", 0.865, 0.3544, 0.5564], ["O", 0.2855, 0.5716, 0.7183], ["O", 0.178, 0.988, 0.7683], ["Ta", 0.9207, 0.8875, 0.7799], ["Ti", 0.8985, 0.9501, 0.6638], ["Ti", 0.1045, 0.7172, 0.8248], ["Ti", 0.5509, 0.1622, 0.5391], ["O", 0.7281, 0.4387, 0.6715], ["O", 0.2392, 0.7103, 0.9293], ["Ti", 0.2602, 0.2099, 0.5696], ["Ti", 0.9806, 0.6827, 0.7324], ["Ti", 0.556, 0.6537, 0.8362], ["O", 0.9166, 0.0133, 0.6138], ["O", 0.4812, 0.4596, 0.72], ["N", 0.2943, 0.9684, 0.9335], ["N", 0.5803, 0.2752, 0.8867], ["Ti", 0.6191, 0.4089, 0.6133], ["O", 0.1327, 0.674, 0.5994], ["O", 0.9237, 0.7418, 0.5766], ["Ti", 0.8059, 0.5159, 0.8284], ["Ta", 0.871, 0.4082, 0.931], ["O", 0.0351, 0.2516, 0.7819], ["O", 0.3519, 0.8981, 0.6403], ["O", 0.7487, 0.4102, 0.5853], ["Ti", 0.9636, 0.1014, 0.5724], ["Ti", 0.9695, 0.3679, 0.7601], ["O", 0.4023, 0.2179, 0.5533], ["Ti", 0.2743, 0.064, 0.8063], ["O", 0.5769, 0.7733, 0.7983], ["O", 0.7384, 0.9052, 0.5746], ["O", 0.9346, 0.8116, 0.6548], ["N", 0.8645, 0.8656, 0.493], ["N", 0.5144, 0.2884, 0.8132], ["Ti", 0.5319, 0.1656, 0.8465], ["Ti", 0.7427, 0.2966, 0.8622], ["N", 0.2084, 0.8283, 0.8505], ["O", 0.8637, 0.3906, 0.9937], ["Ti", 0.9694, 0.4785, 0.6725], ["Ti", 0.0592, 0.1833, 0.9207], ["O", 0.0478, 0.644, 0.6816], ["O", 0.2199, 0.3322, 0.5951], ["O", 0.5763, 0.2595, 0.7366], ["Ti", 0.5272, 0.9194, 0.765], ["O", 0.1245, 0.1233, 0.9655], ["O", 0.8588, 0.4007, 0.8727], ["N", 0.2177, 0.4796, 0.9454], ["Ta", 0.5332, 0.4031, 0.7719], ["Ti", 0.3346, 0.8067, 0.8161], ["Ti", 0.2499, 0.6552, 0.5625], ["O", 0.0445, 0.0108, 0.6799], ["N", 0.6476, 0.8668, 0.7347], ["Ti", 0.641, 0.9712, 0.6129], ["O", 0.1081, 0.4503, 0.6502], ["Ti", 0.7935, 0.3007, 0.6713], ["Ti", 0.0672, 0.3162, 0.62], ["Ti", 0.1425, 0.1042, 0.6503], ["O", 0.1747, 0.2718, 0.9055], ["O", 0.074, 0.4915, 0.5013], ["O", 0.4929, 0.5291, 0.5117], ["O", 0.5306, 0.0701, 0.9064], ["O", 0.5224, 0.0571, 0.5054], ["O", 0.912, 0.465, 0.7947], ["O", 0.678, 0.7213, 0.877], ["Ti", 0.0208, 0.1468, 0.8225], ["Ti", 0.6956, 0.7378, 0.7641], ["Ti", 0.835, 0.7701, 0.8576], ["N", 0.8471, 0.3175, 0.726], ["O", 0.8808, 0.7937, 0.908], ["O", 0.5843, 0.6974, 0.9643], ["Ti", 0.3805, 0.0837, 0.9085], ["O", 0.7697, 0.2688, 0.9206], ["Ti", 0.741, 0.5069, 0.7215], ["Ta", 0.7293, 0.2501, 0.7575], ["Ta", 0.2081, 0.8479, 0.9096], ["O", 0.2198, 0.7236, 0.5173], ["O", 0.8518, 0.747, 0.7516], ["O", 0.4028, 0.2027, 0.6844], ["O", 0.9993, 0.0371, 0.5258], ["O", 0.3594, 0.1995, 0.938], ["O", 0.3717, 0.3897, 0.8836], ["O", 0.1083, 0.6281, 0.8688], ["O", 0.9752, 0.2799, 0.9491], ["Ti", 0.1469, 0.9449, 0.7186], ["N", 0.0119, 0.3865, 0.5723], ["O", 0.7251, 0.7089, 0.5172], ["Ti", 0.2775, 0.2024, 0.7155], ["O", 0.3753, 0.9518, 0.8094], ["O", 0.5441, 0.528, 0.6384], ["Ti", 0.7087, 0.9953, 0.7174], ["O", 0.9737, 0.0475, 0.9122], ["O", 0.724, 0.1649, 0.6962], ["O", 0.7106, 0.6216, 0.8061], ["O", 0.3731, 0.8774, 0.485], ["O", 0.5595, 0.8452, 0.6141], ["N", 0.41, 0.8182, 0.7526], ["O", 0.3092, 0.1613, 0.7669], ["Ta", 0.4312, 0.537, 0.6756], ["O", 0.6191, 0.0888, 0.5799], ["O", 0.6166, 0.2801, 0.645], ["O", 0.0491, 0.6406, 0.7758], ["O", 0.8849, 0.5543, 0.7161], ["O", 0.4247, 0.7247, 0.8465], ["Ta", 0.1208, 0.5908, 0.927], ["N", 0.2504, 0.0499, 0.6915], ["O", 0.9918, 0.4961, 0.9251], ["O", 0.8846, 0.8916, 0.9788], ["O", 0.2658, 0.3498, 0.7271], ["O", 0.8666, 0.6219, 0.8581], ["N", 0.5428, 0.5526, 0.8913], ["N", 0.5273, 0.0529, 0.6489], ["O", 0.699, 0.1353, 0.8586], ["O", 0.6648, 0.6304, 0.7247], ["O", 0.9816, 0.2098, 0.8671], ["O", 0.7344, 0.0894, 0.77], ["O", 0.5834, 0.2061, 0.9748], ["O", 0.5484, 0.0445, 0.7297], ["N", 0.085, 0.1651, 0.5991], ["O", 0.3791, 0.1265, 0.8534], ["Ta", 0.1491, 0.4109, 0.5405], ["O", 0.8625, 0.2108, 0.5635], ["O", 0.3834, 0.3705, 0.482], ["Ta", 0.305, 0.7297, 0.7301], ["O", 0.8594, 0.3731, 0.4977], ["N", 0.7458, 0.0377, 0.9477], ["O", 0.2373, 0.7164, 0.7836], ["O", 0.0304, 0.8404, 0.7398], ["O", 0.0537, 0.6635, 0.9703], ["N", 0.686, 0.4183, 0.7653], ["O", 0.7398, 0.9686, 0.6588], ["Ta", 0.8152, 0.8068, 0.5434], ["O", 0.371, 0.7089, 0.5884], ["N", 0.9745, 0.8049, 0.8257], ["O", 0.2811, 0.0998, 0.6135], ["O", 0.2136, 0.8192, 0.7005], ["O", 0.6536, 0.2466, 0.5142], ["Ta", 0.998, 0.6895, 0.6254], ["O", 0.376, 0.3711, 0.9802], ["O", 0.4116, 0.6953, 0.6775], ["Ta", 0.5578, 0.1721, 0.684], ["O", 0.0615, 0.4362, 0.7231], ["Ta", 0.8643, 0.9521, 0.9209], ["O", 0.773, 0.8665, 0.8031], ["Ta", 0.65, 0.6234, 0.921], ["Ti", 0.3702, 0.0412, 0.6524], ["Ti", 0.4142, 0.4304, 0.536], ["O", 0.156, 0.0966, 0.8375], ["Ta", 0.5129, 0.4115, 0.8622], ["O", 0.8581, 0.9634, 0.7221], ["Ta", 0.6511, 0.159, 0.9291], ["N", 0.1984, 0.2714, 0.5191], ["N", 0.754, 0.5191, 0.9445], ["Ti", 0.4337, 0.7838, 0.6286], ["N", 0.5015, 0.5154, 0.8116], ["O", 0.9173, 0.5627, 0.628], ["Ti", 0.7245, 0.0167, 0.8226], ["N", 0.2786, 0.5054, 0.5498], ["N", 0.9278, 0.3346, 0.6499], ["O", 0.7869, 0.9422, 0.8705], ["O", 0.075, 0.865, 0.9348], ["O", 0.3204, 0.4558, 0.655]]}, "structure_after_r2scan": {"lattice_angstrom": [[12.272, 0.0, 0.0], [0.0, 12.272, 0.0], [0.0, 0.0, 32.867]], "sites_fractional": [["Ga", 0.9701, 0.9682, 0.4745], ["Ga", 0.2705, 0.2689, 0.4648], ["Ga", 0.9723, 0.4522, 0.4646], ["Ga", 0.2774, 0.7783, 0.4701], ["Ga", 0.4705, 0.9708, 0.4639], ["Ga", 0.754, 0.2702, 0.4717], ["Ga", 0.4768, 0.4781, 0.4585], ["Ga", 0.7716, 0.7628, 0.4645], ["Sb", 0.1209, 0.3623, 0.4163], ["Sb", 0.3712, 0.1209, 0.4198], ["Sb", 0.1212, 0.8753, 0.4257], ["Sb", 0.3658, 0.6276, 0.4203], ["Sb", 0.6289, 0.3749, 0.4184], ["Sb", 0.869, 0.121, 0.4277], ["Sb", 0.6236, 0.8696, 0.4212], ["Sb", 0.8772, 0.6144, 0.4225], ["Ga", 0.9914, 0.2368, 0.3738], ["Ga", 0.2424, 0.9973, 0.3746], ["Ga", 0.0031, 0.7482, 0.3759], ["Ga", 0.2448, 0.4993, 0.3733], ["Ga", 0.4989, 0.2463, 0.3738], ["Ga", 0.7479, 0.0004, 0.3756], ["Ga", 0.499, 0.7456, 0.3738], ["Ga", 0.7505, 0.5019, 0.3726], ["Sb", 0.125, 0.125, 0.3267], ["Sb", 0.375, 0.375, 0.3267], ["Sb", 0.125, 0.625, 0.3267], ["Sb", 0.375, 0.875, 0.3267], ["Sb", 0.625, 0.125, 0.3267], ["Sb", 0.875, 0.375, 0.3267], ["Sb", 0.625, 0.625, 0.3267], ["Sb", 0.875, 0.875, 0.3267], ["Ga", 0.0, 0.0, 0.28], ["Ga", 0.25, 0.25, 0.28], ["Ga", 0.0, 0.5, 0.28], ["Ga", 0.25, 0.75, 0.28], ["Ga", 0.5, 0.0, 0.28], ["Ga", 0.75, 0.25, 0.28], ["Ga", 0.5, 0.5, 0.28], ["Ga", 0.75, 0.75, 0.28], ["Sb", 0.125, 0.375, 0.2334], ["Sb", 0.375, 0.125, 0.2334], ["Sb", 0.125, 0.875, 0.2334], ["Sb", 0.375, 0.625, 0.2334], ["Sb", 0.625, 0.375, 0.2334], ["Sb", 0.875, 0.125, 0.2334], ["Sb", 0.625, 0.875, 0.2334], ["Sb", 0.875, 0.625, 0.2334], ["Ga", 0.0, 0.25, 0.1867], ["Ga", 0.25, 0.0, 0.1867], ["Ga", 0.0, 0.75, 0.1867], ["Ga", 0.25, 0.5, 0.1867], ["Ga", 0.5, 0.25, 0.1867], ["Ga", 0.75, 0.0, 0.1867], ["Ga", 0.5, 0.75, 0.1867], ["Ga", 0.75, 0.5, 0.1867], ["Sb", 0.125, 0.125, 0.14], ["Sb", 0.375, 0.375, 0.14], ["Sb", 0.125, 0.625, 0.14], ["Sb", 0.375, 0.875, 0.14], ["Sb", 0.625, 0.125, 0.14], ["Sb", 0.875, 0.375, 0.14], ["Sb", 0.625, 0.625, 0.14], ["Sb", 0.875, 0.875, 0.14], ["Ga", 0.0054, 0.999, 0.0923], ["Ga", 0.2498, 0.2467, 0.0926], ["Ga", 0.9953, 0.5091, 0.0917], ["Ga", 0.2457, 0.7557, 0.0912], ["Ga", 0.4953, 0.0047, 0.0923], ["Ga", 0.7445, 0.2548, 0.093], ["Ga", 0.4992, 0.503, 0.0942], ["Ga", 0.7544, 0.7456, 0.0933], ["Sb", 0.1317, 0.382, 0.0478], ["Sb", 0.3697, 0.1225, 0.0423], ["Sb", 0.138, 0.8905, 0.0409], ["Sb", 0.3712, 0.6218, 0.0448], ["Sb", 0.6246, 0.3877, 0.0463], ["Sb", 0.8772, 0.1289, 0.0486], ["Sb", 0.6347, 0.8844, 0.0474], ["Sb", 0.8887, 0.648, 0.0429], ["Ga", 0.9783, 0.282, 0.0073], ["Ga", 0.2427, 0.0239, 0.984], ["Ga", 0.0197, 0.7915, 0.9861], ["Ga", 0.2828, 0.4675, 0.9984], ["Ga", 0.4847, 0.2695, 0.0044], ["Ga", 0.7844, 0.9834, 0.0016], ["Ga", 0.527, 0.7328, 0.0106], ["Ga", 0.7737, 0.5008, 0.0038], ["Ti", 0.2124, 0.4473, 0.6969], ["O", 0.161, 0.2166, 0.672], ["Ti", 0.3053, 0.3361, 0.9249], ["O", 0.9501, 0.0197, 0.8034], ["O", 0.6961, 0.4201, 0.8475], ["O", 0.8121, 0.2604, 0.8086], ["O", 0.5298, 0.3643, 0.5766], ["O", 0.5963, 0.0027, 0.8164], ["Ti", 0.8747, 0.3381, 0.5551], ["O", 0.2991, 0.5615, 0.7179], ["O", 0.1949, 0.9796, 0.7673], ["Ta", 0.9382, 0.8765, 0.7804], ["Ti", 0.9155, 0.9361, 0.6624], ["Ti", 0.1201, 0.709, 0.8242], ["Ti", 0.5594, 0.1562, 0.539], ["O", 0.7471, 0.4286, 0.6715], ["O", 0.2525, 0.7086, 0.9285], ["Ti", 0.266, 0.1984, 0.5672], ["Ti", 0.9972, 0.6715, 0.7315], ["Ti", 0.572, 0.6461, 0.8357], ["O", 0.9366, 0.9954, 0.6122], ["O", 0.49, 0.448, 0.72], ["N", 0.3052, 0.9621, 0.9331], ["N", 0.5949, 0.2663, 0.8858], ["Ti", 0.6303, 0.3902, 0.6129], ["O", 0.148, 0.6554, 0.599], ["O", 0.9381, 0.7311, 0.577], ["Ti", 0.82, 0.5071, 0.8286], ["Ta", 0.8859, 0.4041, 0.9308], ["O", 0.0514, 0.2426, 0.7817], ["O", 0.3604, 0.8825, 0.6346], ["O", 0.7604, 0.3925, 0.5853], ["Ti", 0.9766, 0.0869, 0.5703], ["Ti", 0.9808, 0.3571, 0.7607], ["O", 0.4075, 0.2154, 0.5494], ["Ti", 0.2907, 0.0561, 0.8043], ["O", 0.593, 0.7711, 0.7975], ["O", 0.7541, 0.8999, 0.5752], ["O", 0.9511, 0.7966, 0.6557], ["N", 0.8748, 0.8584, 0.493], ["N", 0.5308, 0.2792, 0.8125], ["Ti", 0.5476, 0.1543, 0.8456], ["Ti", 0.7591, 0.2881, 0.8625], ["N", 0.2229, 0.8229, 0.8501], ["O", 0.872, 0.3863, 0.993], ["Ti", 0.9742, 0.4621, 0.6719], ["Ti", 0.0734, 0.1794, 0.921], ["O", 0.065, 0.6293, 0.6812], ["O", 0.2269, 0.3195, 0.5933], ["O", 0.5931, 0.2524, 0.7364], ["Ti", 0.5425, 0.9081, 0.7654], ["O", 0.1406, 0.1198, 0.9647], ["O", 0.873, 0.3949, 0.8724], ["N", 0.2321, 0.4745, 0.9441], ["Ta", 0.5466, 0.3954, 0.7717], ["Ti", 0.3473, 0.8004, 0.8158], ["Ti", 0.2665, 0.6401, 0.5623], ["O", 0.0608, 0.9964, 0.6787], ["N", 0.6664, 0.8615, 0.735], ["Ti", 0.6538, 0.9611, 0.6126], ["O", 0.1146, 0.4331, 0.6501], ["Ti", 0.8028, 0.2874, 0.6713], ["Ti", 0.0759, 0.3022, 0.6192], ["Ti", 0.1562, 0.0888, 0.6471], ["O", 0.1887, 0.2674, 0.9045], ["O", 0.0804, 0.4832, 0.502], ["O", 0.5048, 0.5071, 0.5136], ["O", 0.5448, 0.0623, 0.9057], ["O", 0.5285, 0.0542, 0.5047], ["O", 0.9253, 0.4597, 0.7942], ["O", 0.6895, 0.7191, 0.8774], ["Ti", 0.039, 0.1384, 0.8225], ["Ti", 0.7116, 0.7312, 0.764], ["Ti", 0.8483, 0.7634, 0.8587], ["N", 0.8617, 0.3052, 0.7259], ["O", 0.8907, 0.7839, 0.9095], ["O", 0.5953, 0.6846, 0.9654], ["Ti", 0.3941, 0.0756, 0.9078], ["O", 0.7833, 0.263, 0.9206], ["Ti", 0.7528, 0.501, 0.721], ["Ta", 0.7435, 0.2407, 0.7577], ["Ta", 0.2155, 0.844, 0.9097], ["O", 0.2364, 0.7117, 0.518], ["O", 0.8685, 0.7369, 0.7523], ["O", 0.4168, 0.1968, 0.6838], ["O", 0.016, 0.0236, 0.5244], ["O", 0.3735, 0.1925, 0.9364], ["O", 0.3883, 0.3828, 0.8824], ["O", 0.1234, 0.6211, 0.8679], ["O", 0.9887, 0.2766, 0.9494], ["Ti", 0.1626, 0.9334, 0.7177], ["N", 0.0197, 0.3727, 0.5719], ["O", 0.735, 0.7044, 0.5185], ["Ti", 0.2893, 0.1909, 0.7127], ["O", 0.3927, 0.944, 0.8066], ["O", 0.5544, 0.5073, 0.6385], ["Ti", 0.731, 0.9884, 0.7175], ["O", 0.99, 0.0436, 0.9125], ["O", 0.7372, 0.152, 0.6977], ["O", 0.7211, 0.6157, 0.8068], ["O", 0.3755, 0.8774, 0.4856], ["O", 0.5761, 0.8312, 0.6146], ["N", 0.4282, 0.8108, 0.7493], ["O", 0.3233, 0.1533, 0.7646], ["Ta", 0.4401, 0.5241, 0.675], ["O", 0.6256, 0.0774, 0.5795], ["O", 0.6372, 0.264, 0.6461], ["O", 0.0666, 0.6301, 0.7746], ["O", 0.8976, 0.5449, 0.7154], ["O", 0.44, 0.7173, 0.8444], ["Ta", 0.1357, 0.5859, 0.9267], ["N", 0.2668, 0.0362, 0.6894], ["O", 0.0059, 0.4925, 0.9247], ["O", 0.8952, 0.8872, 0.9798], ["O", 0.2694, 0.3378, 0.724], ["O", 0.8767, 0.6146, 0.8585], ["N", 0.5607, 0.5467, 0.8894], ["N", 0.5377, 0.0391, 0.6493], ["O", 0.7174, 0.1272, 0.859], ["O", 0.678, 0.6252, 0.7243], ["O", 0.9974, 0.2031, 0.8663], ["O", 0.7536, 0.0804, 0.7711], ["O", 0.5955, 0.1971, 0.9742], ["O", 0.5649, 0.0382, 0.7296], ["N", 0.0981, 0.1513, 0.5969], ["O", 0.396, 0.1169, 0.8524], ["Ta", 0.1559, 0.4004, 0.5399], ["O", 0.8732, 0.193, 0.5606], ["O", 0.387, 0.3625, 0.4804], ["Ta", 0.3216, 0.7201, 0.729], ["O", 0.8677, 0.3643, 0.4973], ["N", 0.7614, 0.0309, 0.9466], ["O", 0.2546, 0.7105, 0.783], ["O", 0.0478, 0.8305, 0.7405], ["O", 0.0728, 0.6555, 0.971], ["N", 0.7, 0.4121, 0.7648], ["O", 0.7567, 0.9604, 0.6585], ["Ta", 0.8289, 0.7988, 0.5439], ["O", 0.3918, 0.6875, 0.5877], ["N", 0.99, 0.7947, 0.8265], ["O", 0.2946, 0.0881, 0.6109], ["O", 0.2292, 0.8081, 0.6994], ["O", 0.6618, 0.2395, 0.514], ["Ta", 0.0132, 0.6749, 0.6246], ["O", 0.3841, 0.3628, 0.9794], ["O", 0.4263, 0.6835, 0.6761], ["Ta", 0.5683, 0.1565, 0.6857], ["O", 0.0689, 0.4243, 0.7226], ["Ta", 0.8838, 0.9442, 0.9218], ["O", 0.7901, 0.8576, 0.804], ["Ta", 0.6642, 0.6199, 0.921], ["Ti", 0.3823, 0.0237, 0.6493], ["Ti", 0.422, 0.4086, 0.536], ["O", 0.1747, 0.0898, 0.8369], ["Ta", 0.5304, 0.4043, 0.8619], ["O", 0.8769, 0.9534, 0.7214], ["Ta", 0.6653, 0.1513, 0.9289], ["N", 0.2019, 0.2627, 0.5174], ["N", 0.7685, 0.5151, 0.9433], ["Ti", 0.4486, 0.77, 0.627], ["N", 0.5169, 0.5087, 0.8112], ["O", 0.9311, 0.5488, 0.6276], ["Ti", 0.7413, 0.0078, 0.8235], ["N", 0.2895, 0.4903, 0.5491], ["N", 0.9371, 0.317, 0.6487], ["O", 0.8073, 0.9356, 0.8708], ["O", 0.0809, 0.8563, 0.9346], ["O", 0.3265, 0.4474, 0.6541]]}, "definitions": "The barrier for holes is the channel's valence edge less the insulator's, and that for electrons is the insulator's conduction edge less the channel's. By our own rule, the glass's valence edge passes over one filled level for every 20 anions, which in oxides usually puts it 0.2 to 0.7 eV under the highest, and with nitrogen can put it further. Its conduction edge passes over up to as many empty levels that are spread over fewer than ten atoms.", "run_times": ["r²SCAN and HSE06 on the channel's crystal in our DFT code (8 atoms): 64 s on 16 vCPUs (AMD EPYC).", "melt, quench and vibrations of the glass with PET-MAD, 6 runs (109 atoms): 1,966 to 2,389 s each on 4 vCPUs (AMD EPYC).", "r²SCAN relaxation of the glass in our DFT code, 6 runs (109 atoms): 270 to 823 s each on 16 vCPUs (AMD EPYC).", "levels of the glass in our DFT code, once with HSE06 and twice with dielectric-dependent PBE0, 6 runs (109 atoms): 324 to 640 s each on 16 vCPUs (AMD EPYC, Intel Xeon).", "melt and quench of the insulator on the channel with PET-MAD, 10 runs (256 atoms): 622 to 1,309 s each on 16 vCPUs (AMD EPYC, Intel Xeon).", "r²SCAN relaxation of the stack in our DFT code, 10 runs (256 atoms): 350 to 679 s each on 16 vCPUs (AMD EPYC, Intel Xeon)."]}